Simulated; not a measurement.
{"formula": "La2AuZn7", "space_group": "P-4m2", "property": "optical response and colour of a metal", "method": {"name": "r²SCAN", "program": "dft", "known_error": "In our tests on 21 metals, its reflectance near 633 nm missed the measured one by 4 percentage points in the median, but by 19 to 28 in copper, TiN and AuAl₂, and in an earlier test by 38 in VN."}, "notes": ["The spectrum is that of independent particles, without local fields or spin–orbit coupling. The free electrons' damping isn't calculated, but taken as 0.1 eV. The transitions between bands are smeared by 0.1 eV, and their lifetimes, which would smooth peaks and dips, are left out.", "A reflectance is a flat surface's at normal incidence, and the colour is that of its mirror reflection in daylight. They and ε are means over polarisations. The film is free-standing and has that mean ε, and the sunlight is AM1.5G. The sphere is far smaller than the wavelength, and a value for a range is a mean over photon energy.", "r²SCAN misplaces the f levels of La, so the transitions from or to them are unreliable.", "The lowest plasmon is taken as the first energy at which ε₁ rises through zero with an ε₂ under 2, or under 5 if that zero is sharp. The strongest peak of energy loss can lie far higher. Over 8 eV ε₁ often grazes zero, so the plasmon can be many eV wide, and another zero could have counted. Its energy hasn't been tested against measurement."], "values": {"unscreened_plasma_energy_of_free_electrons_eV": 4.4, "least_unscreened_plasma_energy_over_polarisations_eV": 3.69, "polarisation_of_plasmon_and_onset": "across c", "lowest_plasmon_eV": 12.13, "interband_onset_eV": null, "reflectance_percent": {"450 nm": 58, "550 nm": 57, "633 nm": 67, "650 nm": 68}, "permittivity_at_633_nm": {"ε1": -10, "ε2": 14}, "interband_ε2": {"0.5 eV": 95, "0.75 eV": 48, "1 eV": 31, "1.25 eV": 26, "1.5 eV": 21, "2 eV": 13, "3 eV": 6.2, "5 eV": 7.6}, "plasmonic_quality_−ε1/ε2_at_633_nm": 0.74, "colour_CIELAB": {"L*": 81, "a*": 4, "b*": 2, "C*": 4}, "sunlight_absorbed_by_an_opaque_piece_percent": 33, "daylight_through_a_10_nm_film_percent": 31, "width_of_hyperbolic_range_eV": 0.0, "absorption_of_a_small_sphere_in_water_um2_per_um3": {"400 to 700 nm": 25, "700 to 1350 nm": 4.5}, "mean_interband_ε2_from_800_to_2500_nm": 39}, "structure": {"cell": {"a": 4.39, "c": 10.209}, "sites": [["La", "2g", 0, 0.5, 0.2522], ["Au", "1a", 0, 0, 0], ["Zn", "1b", 0.5, 0.5, 0], ["Zn", "1c", 0.5, 0.5, 0.5], ["Zn", "1d", 0, 0, 0.5], ["Zn", "2g", 0, 0.5, 0.6251], ["Zn", "2g", 0, 0.5, 0.8659]], "relaxed_in": "r²SCAN", "starting_structure": "a calculated one from the Alexandria database"}, "ground_state": {"method": "r²SCAN", "program": "dft", "energy_above_hull_meV_per_atom": 33, "magnetic_order": "none"}, "notes_on_the_results": {"notes": ["The free electrons' plasma energy is 4.40 eV (4.7 across c and 3.7 along c). The plasmon is given for light polarised across c, where the crystal conducts best. That polarisation's ε₁ first rises through zero at 3.25 eV, but with an ε₂ of 5.8 that is too damped to count as a plasmon. The lowest zero that is sharp, or has little loss, is the plasmon at 12.13 eV.", "Up to 8 eV, the mean ε₂ of the transitions between bands has a local peak of 9.6 at 4.0 eV. For light polarised across c, the ε₂ of the transitions between bands is already over 1 at 0.3 eV, the lowest energy that is looked at, so no onset is given. A clear window, in which it stays under 1 just above the plasmon, is looked for only where the plasmon lies under 5 eV.", "At 633 nm, depending on the polarisation, it reflects 66% across c and 68% along c, a contrast of 2 points.", "Between 0.5 and 5 eV, a small sphere of it in water absorbs with its most prominent peak at 3.08 eV, where its cross-section for each volume is 55 μm² per μm³ and ε is −2.5 + 5.4i for the polarisation that absorbs most. The sphere's plasmon needs ε₁ near −3.5 and a small ε₂.", "From 3.25 eV to 3.97 eV, ε₁ is negative for one polarisation and positive for another. But to count as hyperbolic it has to be larger in size than ε₂ in both, and no such range is 0.05 eV wide. Within that stretch it comes nearest at 3.28 eV, where ε is 0.42 + 6.1i across c and −0.52 + 7.2i along c."]}, "run_times": {"this_property": ["r²SCAN single point with independent-particle optics (10 atoms, 294 k-points, 147-point k-mesh for the optics, 147 bands, k·p interpolation between the k-points): 83 s on 4 vCPUs (AMD EPYC)."]}}